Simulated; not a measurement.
{"formula": "Sc4Ir7Ge6", "space_group": "Im-3m", "property": "surface energy and work function", "of": {"face": "(1 0 0)", "termination": "half a plane of Sc4Ir2, with Ge at 0.51 Å beneath it as cut"}, "method": {"name": "r²SCAN on a slab", "program": "dft", "known_error": "In our r²SCAN tests, work functions were 0.2 eV too low on average and up to 0.7 (37 faces of 16 crystals), and five elements' mean surface energies within 21% of measurement; compounds' are untested."}, "notes": ["The surface stress is rough: in our test on one face of a metal, it went from 0.8 to 1.9 N/m with the mesh and the thickness.", "The cut leaves half of one plane on each side, and a face that ends in a whole plane can have very different values.", "The cut breaks 18.1 Sc–Ge (2.93 Å), 18.1 Sc–Ir (2.88 Å), 9.0 Ir–Ge (2.54 to 2.55 Å) and 6.0 Ir–Ir (2.88 Å) bonds per nm², for the two new faces together.", "The slab is bare and stoichiometric. A learned potential (PET-OMat) chose its cut and starting positions, from which r²SCAN relaxed it. A reconstruction may have been missed, and no other thickness was tried.", "The values leave out spin–orbit coupling."], "structure": {"cell": {"a": 8.147}, "sites": [["Sc", "8c", 0.25, 0.25, 0.25], ["Ir", "2a", 0, 0, 0], ["Ir", "12d", 0.25, 0, 0.5], ["Ge", "12e", 0.3131, 0, 0]], "relaxed_in": "r²SCAN", "starting_structure": "a calculated one from the Materials Project", "slab": {"atoms": 51, "thickness_A": 12.2, "surface_cell": {"a": 8.15, "b": 8.15, "gamma": 90.0}}}, "values": {"surface_energy_J_per_m2": 2.14, "work_function_eV": 3.55, "tensile_surface_stress_averaged_over_directions_N_per_m": 1.4, "outer_atoms_move_out_from_slab_middle_A": {"Sc": -0.24, "Ir": -0.14}}, "ground_state": {"method": "r²SCAN", "program": "dft", "energy_above_hull_meV_per_atom": 0, "magnetic_order": "none"}, "notes_on_the_results": {"notes": ["Another cut of this face gives 2.1 J/m², as the mean of its two sides."]}, "run_times": {"this_property": ["The learned potential PET-OMat, first guess at the structure, which DFT may not use (17 atoms): 18 s on 4 vCPUs (AMD EPYC).", "The learned potential PET-OMat, screening and relaxations of candidate slabs, 3 runs (at most 112 atoms): from 46 s (1 face) to 2.3 min (7 faces) on 16 vCPUs, summing to 4.4 min.", "r²SCAN relaxation in a fixed cell, 3 runs (cell with vacuum): from 54 s (51 atoms, 25 k-points, 5 steps) to 1.9 min (85 atoms, 16 k-points, 6 steps) on 16 vCPUs (AMD EPYC), summing to 4.4 min.", "r²SCAN relaxation in a fixed cell (34 atoms, 36 k-points, cell with vacuum, 5 steps): 5 s on one H100 GPU.", "r²SCAN single point, 2 runs (cell with vacuum): 4 s (34 atoms, 64 k-points) and 5 s (85 atoms, 25 k-points) on one H100 GPU.", "r²SCAN single point, 3 runs (17 atoms): from 1.8 min (784 k-points) to 2.5 min (768 k-points) on 4 vCPUs, summing to 6.2 min.", "r²SCAN single point, 2 runs (51 atoms, 49 k-points, cell with vacuum): 67 to 73 s each on 16 vCPUs.", "Together these used 3.4 vCPU-hours and 14 s of an H100.", "These runs were for 4 cuts of its faces together."]}}